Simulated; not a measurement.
{"formula": "Sr(PF6)Cl", "space_group": "R3m", "property": "spin–orbit splittings at the band edges", "method": {"name": "r²SCAN with spin–orbit coupling", "program": "dft", "known_error": "In our tests on 11 semiconductors with no atom heavier than tellurium, r²SCAN's split-off energies were typically 5% under the measured ones (in Carrier and Wei, arXiv:cond-mat/0403409), while its gaps are usually too narrow, and its spin splittings have had only one test against measurement (Sakano et al., arXiv:1205.3005)."}, "notes": ["The bands, and so the gap, were made self-consistent with spin–orbit coupling, with no atom moved.", "Coordinates of k are in the reciprocal axes of the conventional cell.", "The remaining notes are on the crystal's structure and ground state.", "The gap of a halide in r²SCAN is typically 25 to 35% too narrow, by our tests."], "caution": "The crystal's structure or ground state is in some doubt; see the notes after the results.", "structure": {"cell": {"a": 5.149, "c": 18.612}, "sites": [["Sr", "3a", 0, 0, 0], ["P", "3a", 0, 0, 0.1781], ["Cl", "3a", 0, 0, 0.6758], ["F", "9b", 0.1467, 0.8533, 0.1276], ["F", "9b", 0.1857, 0.8143, 0.8953]], "relaxed_in": "r²SCAN", "starting_structure": "a calculated one from the Alexandria database"}, "values": {"r²SCAN_gap_without_the_coupling_eV": 6.13, "r²SCAN_gap_with_the_coupling_eV": 6.12, "valence_top_at": "zone-boundary point k = (0, 0.5, 1)", "conduction_bottom_at": "Γ", "valence_spin_splitting_meV": 0, "valence_spin_splitting_coefficient_α_eV_Å": "under 0.05", "conduction_spin_splitting_meV": 0, "conduction_spin_splitting_coefficient_α_eV_Å": "under 0.05"}, "ground_state": {"method": "r²SCAN", "program": "dft", "energy_above_hull_meV_per_atom": 35, "magnetic_order": "none"}, "notes_on_the_results": {"notes": ["Without the coupling, neither edge is a threefold level that lies clear of the other bands, so no split-off energy is given.", "Spins at the valence edge: the band's two branches lie within 1 meV of each other. Near the zone-boundary point k = (0, 0.5, 1) they have no splitting that is linear in k, or one with a coefficient under 0.05 eV Å.", "Spins at the conduction edge: the band's two branches lie within 1 meV of each other. Near Γ they have no splitting that is linear in k, or one with a coefficient under 0.05 eV Å.", "The remaining notes are on the crystal's structure and ground state.", "The crystal's relaxation began in space group Cm with 9 atoms in the primitive cell, and ended within 0.03 Å of the higher symmetry of space group R3m.", "The crystal lies 35 meV per atom above another structure of this formula, one from our own calculations in space group Pnma."]}, "run_times": {"this_property": ["r²SCAN+SOC single point with band energies (9 atoms, 75 k-points, with a search for the band edges over many further k-points): 16 s on 16 vCPUs (Intel Xeon)."]}}